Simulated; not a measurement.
{"formula": "ZnSnSb2", "space_group": "P-4m2", "property": "orbital make-up of the electronic states", "method": {"name": "r²SCAN+rVV10, with Löwdin's projections of the states", "program": "our DFT code", "known_error": "In our tests on 61 crystals, our DFT code and VASP agreed within 0.05 eV on a centre and 1 point on a share nine times in ten, but another choice of orbitals often changes a share by 10 to 60% of itself, and typically moves a centre by 0.1 eV, or by 0.3 for an early metal's d and 0.7 for a metal's p."}, "notes": ["Our DFT code projects the states on free atoms' orbitals, made orthogonal by Löwdin's method, and our own script averages over energy, so counts and shares are approximate.", "A shell's centre is the mean energy of the middle 80% of its filled states, over all its element's atoms, and its marks are the means around their 10% and 90% points. Its count includes its share of the bonds, so a formally empty shell has one too.", "In our tests against measurement (in arXiv:1505.05245 and arXiv:2007.11150), r²SCAN put the d states of Zn and Cd 1.6 to 3.2 eV too high.", "Energies are from the Fermi level, and states are counted down to −17 eV. A shell may have gaps between its marks, so its centre is a mean and needn't be a level. Weight in a distant band can pull a mark far out, and the centre too.", "Densities of states are of both spins, and are converged to about 5%, except beside narrow peaks and in dips. Those at the Fermi level are averaged over about 0.1 eV, so beside a steep edge they take in its tail.", "The rest of the states lies in shells that aren't named, such as most elements' outer s, or in no orbital, as between the atoms. Most metals' empty p shells aren't projected on, so their neighbours' counts and shares take in part of that weight.", "These states are calculated without spin–orbit coupling, which would split Sb 5p and Sn 5p."], "caution": "The crystal's structure or ground state is in some doubt; see the notes after the results.", "values": {"filled_shells": {"Zn 3d": {"electrons_per_atom": 10.0, "centre_eV": -7.35, "lower_mark_eV": -7.6, "upper_mark_eV": -7.1}, "Sn 5s": {"electrons_per_atom": 1.4, "centre_eV": -8.11, "lower_mark_eV": -11.1, "upper_mark_eV": -5.1}, "Sn 5p": {"electrons_per_atom": 2.4, "centre_eV": null, "lower_mark_eV": null, "upper_mark_eV": -1.6}, "Sb 5s": {"electrons_per_atom": 1.7, "centre_eV": -9.52, "lower_mark_eV": -11.0, "upper_mark_eV": -4.7}, "Sb 5p": {"electrons_per_atom": 3.8, "centre_eV": -2.77, "lower_mark_eV": -6.3, "upper_mark_eV": -1.0}}, "states_at_the_fermi_level_per_eV_per_atom": 0.02, "mean_states_per_eV_per_atom_in_ranges_from_the_fermi_level": {"−1.5 to 0 eV": 0.36, "−0.3 to 0 eV": 0.047, "0 to 0.3 eV": 0.013, "0 to 1.5 eV": 0.23}, "shares_at_the_fermi_level_percent": {"Sb 5p": 73, "Sn 5s": 9, "Sn 5p": 8, "Sb 5s": 4, "Zn 3d": 2, "the rest": 5}, "states_at_the_fermi_level_per_eV_per_atom_of_its_element": {"Zn 3d": 0.001, "Sn 5s": 0.007, "Sn 5p": 0.006, "Sb 5s": 0.002, "Sb 5p": 0.029}}, "structure": {"cell": {"a": 4.46, "c": 6.243}, "sites": [["Zn", "1a", 0, 0, 0], ["Sn", "1c", 0.5, 0.5, 0.5], ["Sb", "2g", 0, 0.5, 0.2222]], "relaxed_in": "r²SCAN+rVV10", "starting_structure": "a calculated one from the Materials Project"}, "ground_state": {"method": "r²SCAN+rVV10", "program": "our DFT code", "energy_above_hull_meV_per_atom": 0, "magnetic_order": "none"}, "notes_on_the_results": {"notes": ["Part of Sn 5p lies far down, among the s bands, which pull its lower mark down to −9.8 eV, and can pull its centre too, which comes out at −3.85 eV, so neither is given as a value.", "Within 1.5 eV of the Fermi level the density of states, per eV and atom and averaged over about 0.1 eV, is highest (0.66) at −1.00 eV. Within 1.5 eV of the Fermi level it is lowest (0.009) at +0.05 eV.", "The remaining notes are on the crystal's structure and ground state.", "The ground state's bands, in r²SCAN+rVV10, touch or overlap only slightly, and that functional can close a real gap."]}, "run_times": {"this_property": ["Our DFT code, r²SCAN+rVV10 single point with density of states (4 atoms, 384 k-points, 2,475-point k-mesh for the density of states): 44 s on 4 vCPUs (AMD EPYC)."]}}